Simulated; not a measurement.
{"material": "amorphous SiO₂/largely crystalline HfO₂ with an oxide layer of 75% Bi and 25% La", "family": "dipole layers between amorphous silica and largely crystalline hafnia", "design": {"dopant": "La", "codopant": "Bi", "share": 75}, "added_cations_1e14_per_cm2": {"Bi": 5.44, "La": 1.81}, "method": "Learned potentials made this structure. NEP89 quenched the two films, and PET-MAD relaxed them, and then, with every mass set to 25 u, melted the middle of the stack at 5000 K, held it at 3200 K for 4.5 ps, cooled it to 1400 K in 9 ps and then to 100 K, and relaxed it. r²SCAN at 500 eV (PAW, Γ point, dipole correction) then relaxed it for up to 12 steps, towards 0.12 eV/Å. Atoms tagged 0 stayed where the potentials put them, and those tagged 2 moved as one body. The undoped stacks' and crystalline oxides' values were calculated beforehand in the DFT code, with the same PAW files. A threshold shift is the vacuum step of a blank, which is the same stack with a layer of HfO₂, less this stack's.", "check_against_measurements": "This method missed its check: for six elements, differences between mean shifts were 0.32 V off, where 0.25 was allowed and predicting no change gives 0.44. That supports a large change's direction, and not its size. The other quantities are unchecked. No measured shift was compared for Bi.", "limits": "There is no silicon channel, gate metal or fixed charge, and the layer was put at the interface by hand. The potentials have no explicit long-range electrostatics. PET-MAD's energies favour large dipoles more than r²SCAN's do, so it probably exaggerates differences between layers. The slab's free faces can set its gap. The melt's height is fixed by an assumed volume for each oxide, which the added thickness mostly repeats.", "note": "This is one small glass. Its step scatters from glass to glass by 0.6 to 1.2 V, depending on the layer, so only the mean of many is a prediction. A state's shares are as the DFT code divides it among the atoms, and another division would give other shares.", "zero_of_the_shifts": "The blank only adds HfO₂ to HfO₂, which should shift nothing, yet its vacuum step lies 0.26 ± 0.05 V from that of the stack with no layer, for an unknown cause. So the zero of these shifts is unsure by about that much, and those from the blank were mostly more negative than the measured ones.", "threshold_shift_of_all_cells_V": {"mean": -0.705, "standard_error": 0.06, "cells": 126, "mean_from_the_stack_with_no_layer": -0.448}, "r2SCAN": {"vacuum_step_hafnia_less_silica_eV": -0.75, "slab_gap_eV": 3.746, "highest_filled_state_shares": {"Si": 0.0, "O": 0.96, "Hf": 0.04, "Bi": 0.0, "La": 0.0}, "lowest_empty_state_shares": {"Si": 0.03, "O": 0.44, "Hf": 0.01, "Bi": 0.36, "La": 0.17}, "threshold_shift_V": -0.851, "largest_force_left_eV_per_angstrom": 0.667, "dopants": {"Bi": {"effective_coordination_number": 3.3, "oxygen_bond_angstrom": 2.146, "share_of_its_oxygens_on_Si": 0.52, "share_of_its_oxygens_on_Hf": 0.38}, "La": {"effective_coordination_number": 5.54, "oxygen_bond_angstrom": 2.442, "share_of_its_oxygens_on_Si": 0.33, "share_of_its_oxygens_on_Hf": 0.58}}, "Si_O_Si_bridges": 42, "oxygens_on_one_Si": 12, "O_O_bonds": 0}, "structure_from_the_learned_potentials": {"cell_angstrom": [10.5, 10.5, 30.0], "elements": "Si Si Si Si O Si O O O O O O O O Si O Si O O O O Si Si O Si O Si Si O Si O Si O O Si O O Si Si O Si O O O Si O Si O O O O O O O O Si O O O Si O O O O O O Si O O O Si O O O O Hf Hf Hf O O Hf O Hf O Hf O O Hf O O Hf Hf O O Hf Hf O O Hf Hf O O O O Hf O O Hf O Hf O O Hf O O O O O O O Hf O O O O Hf Hf O O O O O Hf Hf O O O O O O O O Hf Hf Bi Bi O O Bi La O La O O Bi O O Bi O O O O Bi O", "tags": "10110101010010101001100110010000001010010001110011011111001011010101111012222222211112211112212111111122111221212121221211121121221112221212222211111111111111111111", "positions_angstrom": [[5.068, 10.261, 12.05], [0.029, 0.477, 6.45], [3.631, 2.202, 11.81], [1.348, 1.04, 10.067], [0.359, 4.674, 5.811], [9.99, 3.34, 10.906], [9.82, 3.483, 7.833], [9.12, 10.009, 12.866], [0.684, 6.24, 8.021], [6.673, 10.279, 11.96], [0.181, 1.954, 5.799], [3.672, 9.9, 8.103], [0.143, 7.22, 10.337], [10.15, 7.222, 5.822], [4.53, 4.003, 9.678], [7.643, 7.976, 5.9], [10.381, 5.926, 9.375], [6.54, 6.491, 7.698], [8.519, 3.264, 5.53], [4.476, 10.159, 10.539], [0.313, 4.597, 10.228], [5.299, 6.483, 8.71], [2.772, 0.63, 7.501], [2.964, 3.566, 12.496], [8.102, 9.516, 11.722], [7.267, 3.893, 7.753], [9.726, 9.904, 8.971], [3.11, 5.071, 11.78], [4.418, 3.445, 8.202], [9.18, 8.419, 6.327], [9.658, 9.838, 5.651], [4.358, 3.107, 6.631], [4.987, 6.878, 5.619], [2.139, 1.494, 8.729], [7.525, 4.494, 15.322], [1.559, 10.446, 6.659], [4.403, 5.808, 12.418], [0.732, 6.16, 6.391], [6.57, 6.749, 6.11], [5.123, 7.949, 9.365], [3.713, 6.039, 6.282], [9.44, 8.628, 7.946], [3.912, 6.239, 7.886], [4.712, 2.762, 10.703], [3.936, 9.052, 9.503], [1.929, 6.165, 11.841], [8.556, 4.02, 8.708], [9.779, 0.637, 7.895], [4.518, 1.172, 12.7], [6.148, 3.774, 14.868], [2.232, 6.563, 5.889], [0.098, 1.95, 10.422], [5.605, 5.237, 9.718], [4.455, 9.028, 12.897], [8.504, 3.33, 10.169], [1.535, 7.594, 11.125], [7.074, 5.351, 5.46], [8.817, 5.601, 9.03], [0.444, 1.852, 15.537], [9.993, 3.36, 6.222], [9.935, 3.514, 12.479], [2.396, 1.279, 11.278], [3.708, 4.437, 5.934], [0.692, 10.062, 9.749], [3.584, 1.677, 6.542], [7.481, 6.0, 14.588], [7.146, 3.866, 6.128], [3.178, 4.729, 10.195], [2.665, 8.222, 10.144], [8.63, 9.844, 10.179], [0.924, 7.821, 13.887], [5.812, 2.971, 5.898], [0.788, 0.342, 20.861], [0.726, 6.714, 24.488], [7.73, 6.713, 24.48], [4.23, 0.095, 23.01], [5.979, 2.759, 24.11], [7.729, 0.097, 23.012], [5.979, 4.23, 22.718], [9.481, 6.758, 22.525], [9.478, 2.759, 24.117], [4.247, 5.684, 20.891], [1.722, 2.208, 17.036], [7.705, 2.895, 20.563], [0.616, 9.607, 19.228], [5.98, 6.757, 22.525], [9.48, 4.23, 22.726], [4.268, 4.413, 19.247], [2.353, 7.15, 14.451], [7.514, 4.765, 16.94], [7.8, 9.7, 19.315], [7.73, 5.344, 23.007], [7.725, 3.907, 24.538], [5.94, 3.214, 18.833], [0.729, 5.346, 23.013], [7.753, 4.377, 19.085], [6.02, 5.756, 18.935], [7.756, 5.614, 20.822], [0.634, 4.379, 19.142], [2.512, 1.697, 20.377], [9.494, 5.69, 18.887], [10.308, 6.623, 13.747], [2.476, 1.51, 22.528], [2.478, 9.483, 22.726], [9.468, 1.836, 20.395], [9.471, 3.184, 18.8], [6.308, 8.385, 18.72], [0.727, 0.097, 23.013], [5.981, 1.507, 22.527], [6.022, 7.061, 20.436], [2.475, 6.761, 22.529], [1.881, 0.656, 18.482], [4.229, 5.345, 23.009], [2.585, 3.092, 18.816], [4.231, 6.712, 24.483], [1.076, 4.198, 17.06], [9.478, 9.481, 22.721], [4.23, 3.904, 24.536], [4.143, 0.403, 20.724], [5.98, 9.479, 22.721], [5.937, 1.736, 20.369], [7.746, 0.396, 20.926], [9.448, 8.439, 18.845], [0.728, 1.464, 24.488], [0.711, 8.186, 20.718], [9.47, 7.021, 20.418], [2.479, 2.759, 24.113], [9.462, 0.434, 18.917], [7.728, 9.155, 24.538], [0.726, 9.157, 24.539], [7.748, 8.187, 20.745], [7.846, 8.851, 15.863], [2.423, 7.08, 20.434], [2.478, 8.009, 24.114], [4.23, 9.154, 24.537], [0.729, 3.907, 24.54], [6.232, 0.471, 18.82], [7.729, 1.464, 24.487], [0.745, 2.894, 20.578], [4.228, 1.462, 24.482], [2.479, 4.231, 22.724], [9.478, 1.51, 22.531], [5.979, 8.007, 24.11], [9.478, 8.008, 24.111], [9.236, 10.156, 14.983], [0.336, 3.676, 14.472], [8.831, 3.698, 14.882], [1.214, 8.509, 12.424], [4.501, 7.261, 13.91], [6.724, 7.161, 16.758], [0.44, 8.86, 15.023], [2.571, 6.434, 16.827], [7.807, 7.921, 11.943], [3.261, 2.177, 15.927], [4.292, 9.385, 18.479], [4.214, 8.113, 20.227], [0.705, 5.644, 20.852], [5.196, 2.809, 16.489], [4.224, 2.919, 20.666], [2.117, 8.294, 18.582], [4.408, 7.798, 16.766], [2.466, 5.654, 19.006], [8.555, 6.13, 12.682], [4.237, 4.646, 17.112]]}, "structure_after_r2SCAN": {"cell_angstrom": [10.5, 10.5, 30.0], "elements": "Si Si Si Si O Si O O O O O O O O Si O Si O O O O Si Si O Si O Si Si O Si O Si O O Si O O Si Si O Si O O O Si O Si O O O O O O O O Si O O O Si O O O O O O Si O O O Si O O O O Hf Hf Hf O O Hf O Hf O Hf O O Hf O O Hf Hf O O Hf Hf O O Hf Hf O O O O Hf O O Hf O Hf O O Hf O O O O O O O Hf O O O O Hf Hf O O O O O Hf Hf O O O O O O O O Hf Hf Bi Bi O O Bi La O La O O Bi O O Bi O O O O Bi O", "tags": "10110101010010101001100110010000001010010001110011011111001011010101111012222222211112211112212111111122111221212121221211121121221112221212222211111111111111111111", "positions_angstrom": [[5.062, 10.304, 12.107], [0.029, 0.477, 6.45], [3.566, 2.238, 11.824], [1.312, 1.071, 10.061], [0.359, 4.674, 5.811], [9.926, 3.359, 10.943], [9.82, 3.483, 7.833], [9.126, 10.256, 12.701], [0.684, 6.24, 8.021], [6.636, 10.627, 11.848], [0.181, 1.954, 5.799], [3.672, 9.9, 8.103], [0.101, 7.261, 10.308], [10.15, 7.222, 5.822], [4.502, 4.012, 9.675], [7.643, 7.976, 5.9], [10.37, 5.934, 9.38], [6.54, 6.491, 7.698], [8.519, 3.264, 5.53], [4.362, 10.074, 10.647], [0.262, 4.636, 10.307], [5.299, 6.483, 8.71], [2.772, 0.63, 7.501], [2.912, 3.637, 12.465], [8.034, 9.836, 11.598], [7.267, 3.893, 7.753], [9.726, 9.904, 8.971], [3.07, 5.123, 11.728], [4.418, 3.445, 8.202], [9.18, 8.419, 6.327], [9.658, 9.838, 5.651], [4.358, 3.107, 6.631], [4.987, 6.878, 5.619], [2.139, 1.494, 8.729], [7.374, 5.688, 15.281], [1.559, 10.446, 6.659], [4.379, 5.883, 12.31], [0.732, 6.16, 6.391], [6.57, 6.749, 6.11], [5.136, 7.958, 9.351], [3.713, 6.039, 6.282], [9.44, 8.628, 7.946], [3.912, 6.239, 7.886], [4.655, 2.779, 10.715], [3.931, 9.037, 9.497], [1.89, 6.226, 11.811], [8.556, 4.02, 8.708], [9.779, 0.637, 7.895], [4.403, 1.188, 12.736], [5.96, 4.937, 14.941], [2.232, 6.563, 5.889], [0.074, 2.003, 10.4], [5.588, 5.237, 9.723], [4.795, 9.038, 13.072], [8.466, 3.346, 10.172], [1.516, 7.643, 11.047], [7.074, 5.351, 5.46], [8.817, 5.601, 9.03], [0.16, 3.04, 15.709], [9.993, 3.36, 6.222], [9.828, 3.436, 12.534], [2.337, 1.324, 11.283], [3.708, 4.437, 5.934], [0.675, 10.075, 9.763], [3.584, 1.677, 6.542], [7.192, 7.063, 14.336], [7.146, 3.866, 6.128], [3.142, 4.757, 10.15], [2.644, 8.154, 10.012], [8.564, 10.085, 10.064], [0.906, 8.101, 13.739], [5.812, 2.971, 5.898], [0.656, 1.977, 20.802], [0.613, 8.372, 24.409], [7.616, 8.371, 24.402], [4.116, 1.752, 22.931], [5.865, 4.417, 24.032], [7.615, 1.754, 22.933], [5.865, 5.888, 22.639], [9.367, 8.416, 22.446], [9.364, 4.417, 24.038], [4.137, 7.326, 20.786], [1.479, 3.754, 17.045], [7.588, 4.508, 20.512], [0.497, 11.22, 19.188], [5.866, 8.415, 22.446], [9.366, 5.888, 22.648], [4.146, 6.018, 19.151], [2.263, 7.37, 14.337], [7.461, 6.154, 16.828], [7.679, 11.294, 19.223], [7.616, 7.002, 22.929], [7.611, 5.565, 24.459], [5.824, 4.777, 18.76], [0.616, 7.004, 22.934], [7.643, 5.93, 19.04], [5.936, 7.324, 18.826], [7.63, 7.243, 20.741], [0.503, 5.976, 19.089], [2.425, 3.308, 20.321], [9.363, 7.272, 18.827], [10.169, 7.052, 13.597], [2.362, 3.168, 22.449], [2.364, 11.14, 22.648], [9.356, 3.427, 20.332], [9.353, 4.757, 18.748], [6.246, 9.928, 18.511], [0.613, 1.755, 22.935], [5.867, 3.165, 22.449], [5.915, 8.662, 20.326], [2.361, 8.419, 22.451], [1.789, 2.236, 18.467], [4.115, 7.003, 22.93], [2.513, 4.661, 18.734], [4.117, 8.369, 24.404], [0.895, 5.733, 17.044], [9.364, 11.139, 22.643], [4.116, 5.562, 24.457], [4.047, 2.047, 20.704], [5.866, 11.137, 22.642], [5.814, 3.318, 20.3], [7.634, 2.009, 20.838], [9.356, 10.027, 18.772], [0.615, 3.122, 24.41], [0.611, 9.809, 20.658], [9.352, 8.634, 20.335], [2.365, 4.416, 24.035], [9.347, 2.024, 18.857], [7.614, 10.813, 24.459], [0.612, 10.814, 24.46], [7.61, 9.81, 20.647], [7.962, 9.902, 15.667], [2.316, 8.689, 20.338], [2.364, 9.667, 24.036], [4.116, 10.812, 24.458], [0.615, 5.565, 24.462], [6.116, 2.043, 18.749], [7.615, 3.122, 24.408], [0.645, 4.509, 20.501], [4.114, 3.12, 24.404], [2.365, 5.889, 22.646], [9.364, 3.168, 22.452], [5.866, 9.665, 24.032], [9.364, 9.666, 24.032], [9.496, 10.764, 14.67], [0.137, 4.486, 14.223], [8.607, 4.881, 14.639], [1.273, 8.682, 12.259], [4.51, 7.154, 13.944], [6.489, 8.502, 16.635], [0.564, 9.211, 14.88], [2.228, 8.002, 16.697], [7.699, 8.262, 11.67], [2.938, 3.776, 15.814], [4.163, 10.856, 18.239], [4.116, 9.723, 20.057], [0.602, 7.285, 20.765], [4.892, 4.152, 16.584], [4.123, 4.565, 20.598], [1.972, 9.897, 18.479], [4.212, 9.22, 16.724], [2.346, 7.249, 18.903], [8.355, 6.578, 12.57], [4.168, 6.144, 17.005]]}, "run_times": ["melt and quench of 2 cells with the learned potential PET-MAD, 64 runs (164 atoms): 2,636 to 8,797 s each on 4 vCPUs (AMD EPYC, Intel Xeon).", "r²SCAN relaxation, 127 runs (164 atoms): 116 to 1,249 s each on 16 vCPUs (AMD EPYC, Intel Xeon).", "HSE06 single point, 4 runs (164 atoms): 659 to 1,110 s each on 16 vCPUs (Intel Xeon)."]}